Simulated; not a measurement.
{"formula": "Sc2Mg2PtAuZn2", "space_group": "P-4m2", "property": "plasma frequency and Fermi velocity", "method": {"name": "r²SCAN", "program": "The DFT code and BoltzTraP2 26.3.1", "known_error": "In our tests on 28 metals, its plasma frequencies missed the measured ones by 13% in the median and were mostly too high, most of all in the magnets Fe and FeSn, at 1.7 and 2.6 times the measured."}, "notes": ["BoltzTraP2 interpolated the bands from 356 irreducible k-points. The sums over the Fermi surface are at 300 K, without spin–orbit coupling. The plasma frequency is Drude's, unscreened. All electrons are taken to have one mean free path λ, which isn't calculated. Correlations that make electrons heavier are left out."], "values": {"plasma_frequency_eV": 5.34, "rms_fermi_velocity_1e5_m_per_s": 6.12, "resistivity_times_mean_free_path_1e-16_ohm_m2": 11.1, "lowest_plasma_frequency_eV": 5.29, "highest_plasma_frequency_eV": 5.37, "resistivity_times_mean_free_path_along_best_axis_1e-16_ohm_m2": 11.0, "resistivity_times_mean_free_path_along_worst_axis_1e-16_ohm_m2": 11.4}, "structure": {"cell": {"a": 4.609, "c": 6.556}, "sites": [["Sc", "2g", 0, 0.5, 0.2425], ["Mg", "2g", 0, 0.5, 0.7535], ["Pt", "1a", 0, 0, 0], ["Au", "1c", 0.5, 0.5, 0.5], ["Zn", "1b", 0.5, 0.5, 0], ["Zn", "1d", 0, 0, 0.5]], "relaxed_in": "r²SCAN", "starting_structure": "a calculated one from the Open Quantum Materials Database"}, "ground_state": {"method": "r²SCAN", "program": "dft", "energy_above_hull_meV_per_atom": 28, "magnetic_order": "none"}, "notes_on_the_results": {"notes": ["The plasma frequency is 5.37 eV in the ab plane and 5.29 along c, with a root mean square of 5.34. On their own k-mesh, these sums have 0.51 states per eV and atom at the Fermi level.", "The resistivity times λ is 11.0 × 10⁻¹⁶ Ω m² in the ab plane and 11.4 along c, with a harmonic mean of 11.1."]}, "run_times": {"this_property": ["r²SCAN single point with band energies, 2 runs (8 atoms, 288 k-points): 20 s (bands at 60 k-points) and 27 s (bands at 144 k-points) on 4 vCPUs (AMD EPYC).", "r²SCAN single point with band energies, 3 runs (8 atoms, 288 k-points): from 15 s (bands at 356 k-points) to 17 s (bands at 320 k-points) on 16 vCPUs (AMD EPYC), summing to 48 s.", "BoltzTraP2, band interpolation and Boltzmann transport, 3 runs (8 atoms, 6 bands): from 8 s (60 irreducible k-points) to 8 s (356 irreducible k-points) on 4 vCPUs (AMD EPYC), summing to 24 s.", "Together these used 18 vCPU-minutes."]}}